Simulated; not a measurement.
{"formula": "C23H32O6", "space_group": "P1", "property": "band gap under pressure", "method": {"name": "r²SCAN+rVV10, from cells of slightly less and more volume with the shape and atoms relaxed, at 0 K", "program": "dft", "known_error": "In our tests of r²SCAN on nine mostly stiff crystals without moments, the gap's dE/d ln V was on average 1.0 eV from the measured one and its dE/dP 7 meV per GPa, though a soft crystal's error per GPa can be many times that."}, "notes": ["Its molecules, chains or layers are only weakly bound to one another, so the modulus, and any slope per GPa, is rough.", "The remaining notes are on the crystal's structure and ground state.", "In a crystal of molecules, the gap in r²SCAN+rVV10 was typically 35 to 45% narrower than by G₀W₀ in our tests."], "caution": "Some of these results are doubtful; see the notes after them.", "structure": {"cell": {"a": 7.258, "b": 7.553, "c": 10.06, "alpha": 100.6, "beta": 95.13, "gamma": 115.29}, "sites": [["C", "1a", 0, 0, 0], ["C", "1a", 0.0021, 0.8722, 0.7427], ["C", "1a", 0.0106, 0.413, 0.5366], ["C", "1a", 0.044, 0.0517, 0.8614], ["C", "1a", 0.0709, 0.3093, 0.6106], ["C", "1a", 0.0823, 0.8424, 0.184], ["C", "1a", 0.1275, 0.8993, 0.048], ["C", "1a", 0.1924, 0.5785, 0.5148], ["C", "1a", 0.3029, 0.4102, 0.642], ["C", "1a", 0.4363, 0.5527, 0.2249], ["C", "1a", 0.4901, 0.6594, 0.1097], ["C", "1a", 0.5722, 0.4542, 0.2504], ["C", "1a", 0.6405, 0.9675, 0.9437], ["C", "1a", 0.6784, 0.0109, 0.805], ["C", "1a", 0.7192, 0.8147, 0.1347], ["C", "1a", 0.7625, 1.0024, 0.2483], ["C", "1a", 0.7688, 0.8696, 0.9955], ["C", "1a", 0.7821, 0.5529, 0.2262], ["C", "1a", 0.8561, 0.725, 0.182], ["C", "1a", 0.9096, 0.1454, 0.8043], ["C", "1a", 0.9313, 0.1225, 0.6484], ["C", "1a", 0.9748, 0.3618, 0.8831], ["C", "1a", 0.9949, 0.9497, 0.6127], ["H", "1a", 0.0507, 0.1455, 0.0744], ["H", "1a", 0.0919, 0.7622, 0.9693], ["H", "1a", 0.1382, 0.458, 0.8861], ["H", "1a", 0.1465, 0.0053, 0.5832], ["H", "1a", 0.1235, 0.8235, 0.7533], ["H", "1a", 0.1421, 0.9827, 0.2656], ["H", "1a", 0.1642, 0.7592, 0.2132], ["H", "1a", 0.2926, 1.0008, 0.0606], ["H", "1a", 0.3427, 0.1383, 0.8484], ["H", "1a", 0.274, 0.4389, 0.2038], ["H", "1a", 0.3665, 0.4696, 0.7523], ["H", "1a", 0.3691, 0.3115, 0.5993], ["H", "1a", 0.3921, 0.7335, 0.0958], ["H", "1a", 0.3866, 0.9509, 0.463], ["H", "1a", 0.4583, 0.6593, 0.3222], ["H", "1a", 0.4547, 0.5446, 0.0143], ["H", "1a", 0.4948, 0.1578, 0.4204], ["H", "1a", 0.4746, 0.8691, 0.9321], ["H", "1a", 0.5448, 0.1094, 0.6736], ["H", "1a", 0.6269, 0.8673, 0.7288], ["H", "1a", 0.6564, 0.0649, 0.2247], ["H", "1a", 0.6749, 0.1087, 0.0176], ["H", "1a", 0.7416, 0.9638, 0.3471], ["H", "1a", 0.7216, 0.7238, 0.9217], ["H", "1a", 0.7787, 0.0769, 0.5881], ["H", "1a", 0.8552, 0.7424, 0.7408], ["H", "1a", 0.9209, 0.1214, 0.2624], ["H", "1a", 0.8868, 0.83, 0.5247], ["H", "1a", 0.8821, 0.4228, 0.8348], ["H", "1a", 0.854, 0.3802, 0.4945], ["H", "1a", 0.8871, 0.4942, 0.2583], ["H", "1a", 0.9514, 0.3702, 0.9895], ["O", "1a", 0.2044, 0.7044, 0.4512], ["O", "1a", 0.2558, 0.2003, 0.8802], ["O", "1a", 0.3651, 0.5761, 0.5767], ["O", "1a", 0.4861, 0.0935, 0.4966], ["O", "1a", 0.5498, 0.1016, 0.7697], ["O", "1a", 0.5108, 0.3034, 0.2978]], "relaxed_in": "r²SCAN+rVV10", "starting_structure": "a measured one from the Crystallography Open Database"}, "values": {"gap_slope_with_pressure_meV_per_GPa": 15.5, "gap_slope_with_log_volume_eV": -0.22, "least_direct_gap_slope_with_log_volume_eV": -0.26, "hydrostatic_bulk_modulus_GPa": 14.0}, "ground_state": {"method": "r²SCAN+rVV10", "program": "dft", "energy_above_hull_meV_per_atom": 134, "band_gap_eV": 3.52, "magnetic_order": "none"}, "notes_on_the_results": {"notes": ["With 2% less and more volume (steps of 0.02 in ln V), and the shape and atoms relaxed, the pressure changes by +0.31 and −0.25 GPa, which is a bulk modulus of 14.0 GPa. Each 1% of volume changes a by 0.21%, b by 0.37% and c by 0.24%, and the angles too.", "The r²SCAN+rVV10 gap changes by +4 meV when squeezed and by −4 meV when stretched, so dE/d ln V is −0.22 eV and dE/dP is 15.5 meV per GPa.", "The least direct gap changes by +5 meV when squeezed and by −5 meV when stretched, so its dE/d ln V is −0.26 eV and its dE/dP is 18.7 meV per GPa.", "A slope of under 1 eV in the volume is within the method's error, so even its sign is unsure.", "The remaining notes are on the crystal's structure and ground state.", "Its volume ends 7% smaller than in the measured structure from which it began. The calculation leaves out thermal and zero-point expansion."]}, "run_times": {"this_property": ["r²SCAN+rVV10 relaxation in a fixed cell, 11 runs (61 atoms, 100 k-points): from 62 s (1 step) to 4.4 min (9 steps) on 16 vCPUs, summing to 34 min.", "r²SCAN+rVV10 single point with band energies, 3 runs (61 atoms, 24 k-points, bands at 55 k-points): 33 to 46 s each on 16 vCPUs (Intel Xeon), summing to 2.0 min.", "Together these used 9.6 vCPU-hours."]}}